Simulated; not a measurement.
{"formula": "Cu4Ge", "space_group": "I4/m", "property": "surface energy and work function", "of": {"face": "(1 0 1)", "termination": "Cu, with Cu at 0.62 Å and Ge at 1.23 Å beneath it as cut"}, "method": {"name": "r²SCAN on a slab", "program": "dft", "known_error": "In our r²SCAN tests, work functions were 0.2 eV too low on average and up to 0.7 (37 faces of 16 crystals), and five elements' mean surface energies within 21% of measurement; compounds' are untested."}, "notes": ["The surface stress is rough: in our test on one face of a metal, it went from 0.8 to 1.9 N/m with the mesh and the thickness.", "The cut breaks 46.0 Cu–Cu (2.54 to 2.61 Å) and 20.5 Cu–Ge (2.62 Å) bonds per nm², for the two new faces together.", "The slab is bare and stoichiometric. A learned potential (PET-OMat) chose its cut and starting positions, from which r²SCAN relaxed it. A reconstruction may have been missed, and no other thickness was tried."], "caution": "The crystal's structure or ground state is in some doubt; see the notes after the results.", "values": {"surface_energy_J_per_m2": 1.43, "work_function_eV": 4.36, "tensile_surface_stress_averaged_over_directions_N_per_m": 1.1, "outer_atoms_move_out_from_slab_middle_A": {"Cu": -0.24}}, "structure": {"cell": {"a": 5.729, "c": 3.706}, "sites": [["Cu", "8h", 0.1952, 0.395, 0], ["Ge", "2a", 0, 0, 0]], "relaxed_in": "r²SCAN", "starting_structure": "a calculated one from the Alexandria database", "slab": {"atoms": 25, "thickness_A": 15.6, "surface_cell": {"a": 4.45, "b": 4.45, "gamma": 100.0}}}, "ground_state": {"method": "r²SCAN", "program": "dft", "energy_above_hull_meV_per_atom": 20, "magnetic_order": "none"}, "notes_on_the_results": {"notes": ["The remaining notes are on the crystal's structure and ground state.", "The crystal's relaxation moved far from the starting structure.", "The crystal's relaxation began in space group C2/m with 5 atoms in the primitive cell, and ended within 0.03 Å of the higher symmetry of space group I4/m."]}, "run_times": {"this_property": ["The learned potential PET-OMat, first guess at the structure, which DFT may not use (5 atoms): 13 s on 4 vCPUs (AMD EPYC).", "The learned potential PET-OMat, screening and relaxations of candidate slabs, 3 runs (at most 112 atoms): from 31 s (1 face) to 2.6 min (15 faces) on 16 vCPUs (AMD EPYC), summing to 3.7 min.", "r²SCAN relaxation in a fixed cell (30 atoms, 54 k-points, cell with vacuum, 4 steps): 5 s on one H100 GPU.", "r²SCAN relaxation in a fixed cell, 3 runs (cell with vacuum): from 37 s (20 atoms, 100 k-points, 4 steps) to 2.5 min (25 atoms, 81 k-points, 5 steps) on 16 vCPUs (Intel Xeon), summing to 4.5 min.", "r²SCAN single point, 5 runs: from 89 s (5 atoms, 3,224 k-points) to 3.1 min (30 atoms, 104 k-points, cell with vacuum) on 4 vCPUs, summing to 11 min.", "r²SCAN single point, 2 runs (cell with vacuum): 30 s (20 atoms, 225 k-points) and 66 s (25 atoms, 169 k-points) on 16 vCPUs.", "r²SCAN single point (40 atoms, 104 k-points, cell with vacuum): 6 s on one H100 GPU.", "Together these used 3.4 vCPU-hours and 11 s of an H100.", "These runs were for 4 cuts of its faces together."]}}